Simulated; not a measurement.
{"formula": "Ti6NiSb2", "space_group": "P-62m", "property": "magnetic ground state among collinear orders", "method": {"name": "r²SCAN", "program": "dft", "known_error": "On metals with no moment on V to Ni or in an f shell in our tests, it told rightly whether a magnet has a net moment or is an antiferromagnet in 4 of 7, gave moments to 7 of 18 that have no magnetic order, and made weak magnets' moments several times too large. Its competing phases and elements may have used any of our builds. Put on one zero, their energies agreed within 0.13 meV per atom in nine of ten, but about one magnetic run in fifty ended in another state."}, "notes": ["The moments are spins alone, and a site's is that within a sphere whose radius is about 0.4 of its atom's shortest bond.", "A label such as Ti1 counts that element's sites, in the structure's order.", "The values with spin–orbit coupling rest on a further run, with no atom moved and the spins started along c. All the others leave it out.", "Plain r²SCAN's moments in the antiferromagnetic metals that we tested were about right where the measured ones are large, but 1 to 2 μB too high where those are about 2 μB or less. Plain r²SCAN also gives moments, small or large, to many metals that have no magnetic order."], "caution": "Some of these results are doubtful; see the notes after them.", "values": {"magnetic_order": "antiferromagnetic", "kind_of_order_is_decided_in_this_method": true, "net_moment_μB_per_formula_unit": 0.0, "site_moments_μB": {"Ti1": [0.52, -0.52, 0.23, -0.23], "Ni": [0.14, -0.14]}, "with_spin_orbit": {"sizes_of_spin_moments_μB": {"Ti": {"from": 0.0, "to": 0.53}}}, "without_it_on_the_same_k_points": {"sizes_of_spin_moments_μB": {"Ti": {"from": 0.0, "to": 0.53}}}, "list_of_orders": [{"order": "the ground state's order (spins opposed in all of the Ti1–Ti1 pairs at 3.45 Å and 2/3 at 3.86 Å)", "energy_meV_per_magnetic_atom": -9.3}, {"order": "spins opposed in all of the Ti1–Ti1 pairs at 3.45 Å and none at 3.86 Å (0.2 μB on Ti)", "energy_meV_per_magnetic_atom": -1.5}, {"order": "no moments", "energy_meV_per_magnetic_atom": 0}]}, "structure": {"cell": {"a": 7.238, "c": 3.463}, "sites": [["Ti", "3f", 0.3928, 0, 0], ["Ti", "3g", 0.7627, 0, 0.5], ["Ni", "1a", 0, 0, 0], ["Sb", "2d", "1/3", "2/3", 0.5]], "relaxed_in": "r²SCAN", "starting_structure": "a calculated one from the Open Quantum Materials Database"}, "ground_state": {"method": "r²SCAN", "program": "dft", "energy_above_hull_meV_per_atom": 0}, "notes_on_the_results": {"notes": ["By their coarse meshes of k-points, the list's energies can be several meV off.", "Spins are opposed in all of the Ti1–Ti1 pairs at 3.46 Å and in all at 3.86 Å. Only some starts reach its moments, and DFT often gives such a metal moments that the real one lacks, so this one's may not be real.", "This is the lowest state found from ten collinear starts. The list's distances and energies, per magnetic atom, are from rougher runs with fewer k-points, on the structure relaxed from parallel spins. With the two compared states relaxed and with the full k-points, this state lies 9.8 meV per magnetic atom below the state without moments. The atoms that count as magnetic here are 1/3 of the Ti.", "In its magnetic order, a distortion strains the crystal by up to 0.2%, which is averaged out in the structure that is given."]}}